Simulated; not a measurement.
{"formula": "HfFeCo", "space_group": "Imma", "property": "plasma frequency and Fermi velocity", "method": {"name": "r²SCAN", "program": "The DFT code and BoltzTraP2 26.3.1", "known_error": "In our tests on 28 metals, its plasma frequencies missed the measured ones by 13% in the median and were mostly too high, most of all in the magnets Fe and FeSn, at 1.7 and 2.6 times the measured."}, "notes": ["BoltzTraP2 interpolated the bands from 428 irreducible k-points. The sums over the Fermi surface are at 300 K, without spin–orbit coupling. The plasma frequency is Drude's, unscreened. All electrons are taken to have one mean free path λ, which isn't calculated. Correlations that make electrons heavier are left out.", "These are the figures of the magnetic order that is given, and can change much with that order.", "The remaining notes are on the crystal's structure and ground state.", "r²SCAN puts the magnetic metals Cr, Fe and Co too low in energy beside many of their compounds, so one that has been made can seem unstable, most of all where that element is among its competing phases.", "r²SCAN can give a metal moments that are too large, or that the real one lacks, and can choose the wrong order."], "values": {"plasma_frequency_eV": 3.68, "rms_fermi_velocity_1e5_m_per_s": 3.45, "resistivity_times_mean_free_path_1e-16_ohm_m2": 13.7, "lowest_plasma_frequency_eV": 3.51, "highest_plasma_frequency_eV": 3.79, "resistivity_times_mean_free_path_along_best_axis_1e-16_ohm_m2": 13.0, "resistivity_times_mean_free_path_along_worst_axis_1e-16_ohm_m2": 14.6, "spin_polarisation_of_current_percent": 24}, "structure": {"cell": {"a": 4.874, "b": 5.059, "c": 6.848}, "sites": [["Hf", "4e", 0, 0.25, 0.6231], ["Fe", "4c", 0.25, 0.25, 0.25], ["Co", "4a", 0, 0, 0]], "relaxed_in": "r²SCAN", "starting_structure": "a calculated one from the Alexandria database"}, "ground_state": {"method": "r²SCAN", "program": "dft", "energy_above_hull_meV_per_atom": 49, "magnetic_order": "ferromagnetic"}, "notes_on_the_results": {"notes": ["The plasma frequency is 3.79 eV along c, 3.74 along a and 3.51 along b, with a root mean square of 3.68.", "The resistivity times λ is 13.0 × 10⁻¹⁶ Ω m² along a, 13.5 along c and 14.6 along b, with a harmonic mean of 13.7.", "The mean plasma frequency is 2.90 eV for the majority spin and 2.27 eV for the minority spin, which add in squares. In these sums the two spins have 0.21 and 0.41 states per eV and atom, with root-mean-square velocities of 4.69 and 2.61 × 10⁵ m/s. With one relaxation time, the current's spin polarisation is 24%, in favour of the majority spin."]}, "run_times": {"this_property": ["r²SCAN single point with band energies, 3 runs (6 atoms, 10×10×10 k-mesh, spin-polarised): from 16 s (bands at 171 k-points) to 25 s (bands at 320 k-points) on 16 vCPUs (AMD EPYC), summing to 60 s.", "BoltzTraP2, band interpolation and Boltzmann transport, 2 runs (6 atoms, 11 bands): 6 s (171 irreducible k-points) and 7 s (428 irreducible k-points) on 4 vCPUs (Intel Xeon).", "Together these used 17 vCPU-minutes."]}}